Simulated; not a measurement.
{"formula": "Cr(PO4)(OH)", "space_group": "P-1", "property": "relaxed structure and formation energy", "method": {"name": "r²SCAN+U (U = 1 eV on Cr)", "program": "dft", "known_error": "On oxides and halides with a U in our tests, it missed measured formation enthalpies by 0.03 eV per atom and volumes by 1% on average. Its competing phases and elements may have used any of our builds. Put on one zero, their energies agreed within 0.13 meV per atom in nine of ten, but about one magnetic run in fifty ended in another state."}, "notes": ["DFT took every step of the relaxation. No distortion of lower symmetry was looked for, except any that an order of spins or orbitals brings, so the crystal may be unstable against one.", "The hull is built from a list of measured and predicted phases of these elements, in the same method. Most of those were relaxed by a learned potential and then loosely by DFT, which in a few left the potential's cell as it was.", "The energies of the metals with a U, and of O₂, F₂ and Cl₂, each have a shift that is fitted to measured formation enthalpies.", "A label such as Cr1 counts that element's sites, in the structure's order.", "The formation energy is relative to Cr's fitted energy, H₂ molecules, black P (measured enthalpies usually start from red P or else from white P, which lies higher) and O₂'s fitted energy.", "Our list of phases has no other structure of this formula, so none was compared.", "r²SCAN+U can choose the wrong magnetic order, or give one to a crystal that really has none."], "caution": "Some of these results are doubtful; see the notes after them.", "structure": {"cell": {"a": 5.148, "b": 5.119, "c": 7.09, "alpha": 105.84, "beta": 107.69, "gamma": 100.98}, "sites": [["Cr", "1a", 0, 0, 0], ["Cr", "1b", 0, 0, 0.5], ["H", "2i", 0.3165, -0.0636, 0.3025], ["P", "2i", 0.3214, 0.6706, 0.7637], ["O", "2i", 0.1006, 0.6806, 0.8672], ["O", "2i", 0.1162, 0.9348, 0.258], ["O", "2i", 0.2559, 0.3647, 0.6119], ["O", "2i", 0.3073, 0.8682, 0.632], ["O", "2i", 0.3768, 0.2415, 0.0729]], "relaxed_in": "r²SCAN+U (U = 1 eV on Cr)", "before_relaxation": {"source": "a calculated one from the Materials Project", "space_group": "P-1", "cell": {"a": 5.206, "b": 5.213, "c": 7.246, "alpha": 105.97, "beta": 108.88, "gamma": 99.35}, "sites": [["Cr", "1a", 0, 0, 0], ["Cr", "1b", 0, 0, 0.5], ["H", "2i", 0.3454, 0.0041, 0.3225], ["P", "2i", 0.3254, 0.6613, 0.7734], ["O", "2i", 0.1098, 0.6806, 0.8773], ["O", "2i", 0.1354, 0.9593, 0.2678], ["O", "2i", 0.271, 0.354, 0.6379], ["O", "2i", 0.297, 0.8357, 0.6271], ["O", "2i", 0.3704, 0.2405, 0.0644]]}}, "values": {"formation_energy_eV_per_atom": -2.037, "energy_above_hull_meV_per_atom": 36, "band_gap_eV": 0.0, "states_at_fermi_level_per_eV_per_atom": 0.06, "unenhanced_sommerfeld_coefficient_mJ_per_K2_per_mol_of_atoms": 0.14, "density_g_per_cm3": 3.33, "volume_Å3_per_atom": 10.22, "magnetic_order": "ferromagnetic", "kind_of_order_is_decided_in_this_method": true, "net_moment_μB_per_formula_unit": 2.0, "dimensions_of_bonding": 3, "is_polar": false, "nearest_neighbours_Å": {"H–O": 0.98, "P–O": 1.52, "Cr–O": 1.86}, "neighbours": {"Cr1 and Cr2": "6 O at 1.86 to 1.95 Å [CrO₆ octahedron]", "H": "1 O at 0.98 Å, facing 1 O at 1.85 Å (O–H···O 148°)", "P": "4 O at 1.52 to 1.55 Å", "O1, O3, O4 and O5": "1 P at 1.52 to 1.55 Å and 1 Cr at 1.86 to 1.92 Å (P–O–Cr 129 to 143°)", "O2": "1 H at 0.98 Å and 2 Cr at 1.89 and 1.95 Å (Cr–O–Cr 135°)"}, "shortest_distances_of_other_pairs_Å": {"Cr–Cr": 3.55}, "lowest_mixture_of_other_formulas": [{"formula": "CrPO4·H2O", "space_group": "C2/c", "share_of_atoms": 0.562, "formation_energy_eV_per_atom": -2.039, "structure_is_by_analogy": true}, {"formula": "CrPO4", "space_group": "Imma", "share_of_atoms": 0.375, "formation_energy_eV_per_atom": -2.47, "structure_is_from": "the Materials Project"}, {"formula": "O2", "share_of_atoms": 0.062}], "energy_above_that_mixture_meV_per_atom": 36}, "notes_on_the_results": {"notes": ["The states at the Fermi level are averaged over about 0.1 eV. Its bands overlap so little that this average may be what gives it most of them, so they and the Sommerfeld coefficient are only rough.", "Through its 6 O, each Cr shares corners with 2 Cr (Cr–O–Cr 135°) and 4 P. Through its 4 O, P shares corners with 4 Cr.", "Started from a learned potential's guess instead, DFT relaxes the crystal into another form, which isn't clearly lower.", "Occupations of the d shells' natural orbitals, out of 1 for each spin, with U = 1 eV on Cr: Cr1, majority 0.97, 0.95, 0.44, 0.39, 0.35 and minority 0.31, 0.29, 0.18, 0.13, 0.10; Cr2, majority 0.97, 0.94, 0.53, 0.38, 0.35 and minority 0.30, 0.28, 0.16, 0.13, 0.09.", "The electrons with a U may settle in several states, and this is the lowest that a search found in this cell.", "Any gap is under 0.05 eV, as the valence and conduction bands touch or nearly do. They are at most 0.03 eV apart.", "The crystal comes out as a metal with its U, which suits insulators: a U favours moments, and an order of charges or orbitals that would open a gap can be missed."]}, "run_times": {"relaxation_and_ground_state": ["The learned potential PET-OMat, first guess at the structure, which DFT may not use (16 atoms): 9 s on 4 vCPUs (AMD EPYC).", "r²SCAN+U single point, 82 runs: from 4 s (16 atoms, 72 k-points, spin-polarised) to 4.3 min (32 atoms, 384 k-points, spin-polarised) on 16 vCPUs, summing to 38 min.", "r²SCAN+U single point, 11 runs (16 atoms, 45 k-points, spin-polarised, light settings): 8 to 15 s each on 4 vCPUs, summing to 1.8 min.", "r²SCAN+U search for the lowest filling of the orbitals, 4 runs (16 atoms, 18 k-points, spin-polarised, light settings): 9 to 23 s each on 4 vCPUs (AMD EPYC), summing to 65 s.", "r²SCAN+U relaxation, 14 runs (spin-polarised): from 12 s (16 atoms, 100 k-points, 8 steps) to 75 s (32 atoms, 72 k-points, 6 steps) on 16 vCPUs, summing to 10 min.", "r²SCAN+U single point with band energies, 3 runs (16 atoms, 768 k-points, spin-polarised): from 26 s (bands at 44 k-points) to 69 s (bands at 755 k-points) on 16 vCPUs, summing to 2.5 min.", "Together these used 14 vCPU-hours."]}}